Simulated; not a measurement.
{"formula": "InV3O9", "space_group": "C2/c", "property": "orbital make-up of the electronic states", "method": {"name": "r²SCAN, with Löwdin's projections of the states", "program": "our DFT code", "known_error": "In our tests on 61 crystals, our DFT code and VASP agreed within 0.05 eV on a centre and 1 point on a share nine times in ten, but another choice of orbitals often changes a share by 10 to 60% of itself, and typically moves a centre by 0.1 eV, or by 0.3 for an early metal's d and 0.7 for a metal's p."}, "notes": ["Our DFT code projects the states on free atoms' orbitals, made orthogonal by Löwdin's method, and our own script averages over energy, so counts and shares are approximate.", "A shell's centre is the mean energy of the middle 80% of its filled states, over all its element's atoms, and its marks are the means around their 10% and 90% points. Its count includes its share of the bonds, so a formally empty shell has one too.", "What a shell has below the lowest energy that is counted, as in the 2s bands of N, O and F, is left out, so its count can be short.", "Energies are from the valence-band top, and states are counted down to −12 eV, or −17 for In 5s. A shell may have gaps between its marks, so its centre is a mean and needn't be a level. Weight in a distant band can pull a mark far out, and the centre too.", "The shares of the highest filled and the lowest empty state are means over any states that are degenerate with them. Those within 0.3 eV can differ, since a flatter band nearby can outweigh that state.", "The rest of the states lies in shells that aren't named, such as most elements' outer s, or in no orbital, as between the atoms. Most metals' empty p shells aren't projected on, so their neighbours' counts and shares take in part of that weight.", "These states are calculated without spin–orbit coupling, which would split In 5p.", "The remaining notes are on the crystal's structure and ground state.", "In our tests on thirteen oxides of pentavalent V, the gap in r²SCAN was from 13% narrower than the measured one to 30% wider, and more often wider."], "structure": {"cell": {"a": 14.443, "b": 7.193, "c": 10.341, "beta": 125.92}, "sites": [["In", "4c", 0.25, 0.25, 0], ["V", "4e", 0, 0.4651, 0.25], ["V", "8f", 0.1159, 0.1016, 0.1773], ["O", "4a", 0, 0, 0], ["O", "8f", 0.0692, 0.3217, 0.193], ["O", "8f", 0.0967, 0.4039, 0.9025], ["O", "8f", 0.1534, 0.0296, 0.8324], ["O", "8f", 0.2252, 0.1266, 0.1666]], "relaxed_in": "r²SCAN", "starting_structure": "a calculated one from the Alexandria database"}, "values": {"filled_shells": {"In 5s": {"electrons_per_atom": 0.5, "centre_eV": -4.94, "lower_mark_eV": -5.2, "upper_mark_eV": -4.0}, "In 5p": {"electrons_per_atom": 0.6, "centre_eV": -3.31, "lower_mark_eV": -3.8, "upper_mark_eV": -1.6}, "V 3d": {"electrons_per_atom": 2.9, "centre_eV": -2.99, "lower_mark_eV": -4.2, "upper_mark_eV": -1.6}, "O 2p": {"electrons_per_atom": 4.8, "centre_eV": -1.91, "lower_mark_eV": -4.0, "upper_mark_eV": -0.3}}, "shares_within_0.3_eV_of_the_valence_band_top_percent": {"O 2p": 97, "V 3d": 1, "the rest": 1}, "shares_within_0.3_eV_of_the_conduction_band_bottom_percent": {"V 3d": 76, "O 2p": 18, "In 5s": 2, "In 5p": 1, "the rest": 4}, "shares_of_the_highest_filled_state_percent": {"O 2p": 97, "V 3d": 2, "the rest": 2}, "shares_of_the_lowest_empty_state_percent": {"V 3d": 77, "O 2p": 15, "In 5s": 2, "In 5p": 1, "the rest": 4}}, "ground_state": {"method": "r²SCAN", "program": "our DFT code", "energy_above_hull_meV_per_atom": 0, "magnetic_order": "none"}, "run_times": {"this_property": ["Our DFT code, r²SCAN single point with density of states (26 atoms, 4×4×4 k-mesh, 9×9×9 k-mesh for the density of states): 66 s on 16 vCPUs (AMD EPYC)."]}}